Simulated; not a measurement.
{"material": "amorphous Si₂Ta₂O₉ on 4H-SiC", "family": "amorphous insulators on GaN and silicon carbide", "design": {"channel": "4H-SiC", "host": "Ta", "guest": "Si", "share": 0.5, "nitrogen": 0}, "what": "one cell of amorphous Si₂Ta₂O₉", "formula": "Ta16O72Si16", "method": "Quenched from the melt with the learned potential PET-MAD, which also gave the vibrations, and relaxed with its cell in r²SCAN (our DFT code). The gap with vibrations is from one snapshot, so its difference from the gap at rest is noisy. A gap is at Γ. It passes over one filled level for every 20 anions, and up to as many empty ones that are spread over fewer than ten atoms. The optical permittivity is from r²SCAN in VASP.", "check_against_measurements": {"summary": "Barriers for holes were compared with 18 photoemission values from three groups, mostly of simple oxides on GaN. A change of insulator within one group's values was 0.63 eV off, against 1.03 eV for predicting no change, but among the metal oxides alone it was hardly better than predicting no change. Barriers for electrons failed the same check (1.6 eV off, no better than no change), and oxynitrides, the interface's own dipole and the other properties are unchecked.", "properties": {"barrier for holes": {"bar": "missed, with an error in a change of 0.63 eV, where 0.5 was allowed and predicting no change gives 1.03", "least_change_taken_as_resolved": "0.65 eV"}}, "failed": {"barrier for electrons": "an error in a change of 1.63 eV, against a bar of 0.50 and 1.60 for predicting no change"}}, "known_limit": "Against 12 measured cases on GaN and SiC, ten of this method's conduction edges were within about 0.8 eV, as often high as low. MgO's was about 3 eV too low, and that of an oxide of Al and Ti 1.5 eV too high. So a change in the barrier for electrons between insulators was no better than predicting none.", "caveats": ["By our own rule, a cell is partly crystallised if its cations' strongest Bragg peak is over half a perfect crystal's. Glassy ones have 0.15 to 0.4 of it, and some lie between.", "The hybrid's gaps of these glasses can miss those of real films by about 2 eV either way. Silica's is 9.9 eV against a measured 8.9 (Afanas'ev and Stesmans, 2000), and MgO's barriers on GaN are 2.3 eV for holes and 0.1 for electrons, against a measured 1.2 and 2.8 (Supardan and colleagues, 2019)."], "quench_ps": 13.8, "partly_crystallised": false, "density_g_cm3": 4.666, "optical_permittivity_zz": 2.974, "gap_ev": {"r2scan": 4.275, "hse06": 5.365, "dielectric_dependent_pbe0": 6.949, "dielectric_dependent_pbe0_with_vibrations": 6.491}, "cations": {"Si": {"anions_around": 4.0, "median_bond_angstrom": 1.619}, "Ta": {"anions_around": 5.312, "median_bond_angstrom": 1.935}}, "largest_force_left_ev_angstrom": 0.052, "structure_from_learned_potential": {"lattice_angstrom": [[11.769, 0.0, 0.0], [0.0, 11.769, 0.0], [0.0, 0.0, 11.769]], "sites_fractional": [["Si", 0.1517, 0.7482, 0.732], ["Si", 0.1151, 0.9996, 0.3581], ["O", 0.0508, 0.0688, 0.6734], ["O", 0.8397, 0.0408, 0.578], ["O", 0.577, 0.4271, 0.9833], ["O", 0.3342, 0.4029, 0.3501], ["O", 0.1087, 0.9769, 0.0031], ["Ta", 0.1614, 0.7178, 0.2415], ["O", 0.4261, 0.7192, 0.506], ["O", 0.835, 0.6093, 0.6434], ["Si", 0.7888, 0.8846, 0.071], ["O", 0.0681, 0.0169, 0.2294], ["O", 0.9061, 0.964, 0.8494], ["Ta", 0.4052, 0.3486, 0.7442], ["Si", 0.2415, 0.0348, 0.9783], ["Si", 0.0323, 0.9413, 0.1209], ["O", 0.5146, 0.2818, 0.8313], ["O", 0.0923, 0.4083, 0.0168], ["O", 0.2852, 0.7964, 0.1736], ["O", 0.2357, 0.1531, 0.0422], ["O", 0.3329, 0.1998, 0.6739], ["Si", 0.8343, 0.6212, 0.0686], ["Ta", 0.0453, 0.003, 0.8281], ["O", 0.5602, 0.0891, 0.5644], ["Ta", 0.409, 0.0842, 0.5548], ["O", 0.6625, 0.946, 0.4245], ["O", 0.1588, 0.2792, 0.2048], ["Ta", 0.1848, 0.2116, 0.762], ["O", 0.6384, 0.6549, 0.5428], ["O", 0.9102, 0.4275, 0.4216], ["O", 0.1415, 0.3377, 0.4335], ["O", 0.8561, 0.3335, 0.6664], ["O", 0.5681, 0.7533, 0.3439], ["O", 0.9031, 0.9579, 0.0846], ["Ta", 0.3917, 0.6572, 0.8516], ["O", 0.3825, 0.7334, 0.9916], ["Ta", 0.5963, 0.9065, 0.2827], ["Ta", 0.0152, 0.3536, 0.5242], ["O", 0.725, 0.897, 0.1944], ["O", 0.3841, 0.9827, 0.6839], ["O", 0.368, 0.9518, 0.4637], ["O", 0.2647, 0.3256, 0.8346], ["Ta", 0.2491, 0.2538, 0.3289], ["Ta", 0.9103, 0.5558, 0.3237], ["O", 0.2102, 0.7786, 0.6072], ["O", 0.9668, 0.2021, 0.5058], ["O", 0.5526, 0.6325, 0.8874], ["Ta", 0.2931, 0.8023, 0.4742], ["O", 0.9638, 0.5901, 0.0361], ["O", 0.8072, 0.5861, 0.1996], ["O", 0.6178, 0.1133, 0.9247], ["O", 0.4936, 0.8652, 0.156], ["O", 0.4159, 0.7659, 0.7437], ["Si", 0.9683, 0.0759, 0.5561], ["O", 0.3975, 0.5007, 0.7935], ["Si", 0.6447, 0.9899, 0.8696], ["Ta", 0.6148, 0.2663, 0.9663], ["O", 0.0219, 0.9944, 0.4587], ["O", 0.6814, 0.4744, 0.7899], ["O", 0.9373, 0.5051, 0.8053], ["Ta", 0.8207, 0.3966, 0.7982], ["O", 0.2341, 0.058, 0.8422], ["O", 0.0582, 0.812, 0.1553], ["Si", 0.5137, 0.1943, 0.2378], ["O", 0.7083, 0.9243, 0.9706], ["O", 0.2313, 0.6673, 0.8096], ["O", 0.0667, 0.184, 0.8784], ["O", 0.1621, 0.5914, 0.1418], ["O", 0.0328, 0.6559, 0.3283], ["Si", 0.5405, 0.666, 0.4475], ["Ta", 0.7004, 0.957, 0.5858], ["Ta", 0.464, 0.3801, 0.4296], ["O", 0.0301, 0.6914, 0.7111], ["O", 0.1975, 0.1071, 0.3805], ["O", 0.5489, 0.0645, 0.2664], ["O", 0.5176, 0.5318, 0.4122], ["O", 0.701, 0.0046, 0.7468], ["O", 0.3799, 0.218, 0.4586], ["O", 0.7672, 0.2963, 0.9191], ["O", 0.2574, 0.6842, 0.3716], ["O", 0.4595, 0.3807, 0.5953], ["O", 0.0316, 0.5, 0.6001], ["Si", 0.3808, 0.8364, 0.0857], ["Si", 0.9617, 0.5775, 0.6869], ["Si", 0.7721, 0.6862, 0.5474], ["O", 0.3771, 0.207, 0.2328], ["O", 0.8257, 0.6525, 0.4259], ["O", 0.5691, 0.8687, 0.6316], ["O", 0.8171, 0.754, 0.0515], ["O", 0.9959, 0.4634, 0.2146], ["O", 0.5745, 0.2338, 0.1179], ["O", 0.9682, 0.1928, 0.092], ["Si", 0.4752, 0.8902, 0.7269], ["Si", 0.6354, 0.5293, 0.9125], ["O", 0.1039, 0.2962, 0.6615], ["O", 0.1759, 0.8748, 0.3654], ["Si", 0.0557, 0.5104, 0.101], ["O", 0.5254, 0.9222, 0.8504], ["Ta", 0.0978, 0.2486, 0.0516], ["O", 0.1222, 0.8663, 0.7933], ["O", 0.7854, 0.8191, 0.5801], ["O", 0.3378, 0.9494, 0.018], ["O", 0.7525, 0.5575, 0.9783], ["O", 0.5571, 0.2897, 0.3337]]}, "structure_after_r2scan": {"lattice_angstrom": [[12.047, 0.344, -0.06], [0.344, 11.662, 0.187], [-0.06, 0.187, 11.404]], "sites_fractional": [["Si", 0.1398, 0.7446, 0.7512], ["Si", 0.1218, 0.0044, 0.3618], ["O", 0.9867, 0.0594, 0.6602], ["O", 0.8097, 0.043, 0.5286], ["O", 0.6268, 0.4256, 0.9983], ["O", 0.3328, 0.4, 0.3442], ["O", 0.1013, 0.9846, 0.0005], ["Ta", 0.1676, 0.7179, 0.2511], ["O", 0.4333, 0.7128, 0.5162], ["O", 0.8525, 0.5978, 0.6443], ["Si", 0.7981, 0.9103, 0.0753], ["O", 0.0899, 0.0288, 0.2243], ["O", 0.8953, 0.9933, 0.8835], ["Ta", 0.3875, 0.3633, 0.7494], ["Si", 0.2284, 0.0247, 0.9601], ["Si", 0.0361, 0.9524, 0.1262], ["O", 0.4916, 0.3257, 0.863], ["O", 0.1045, 0.4234, 0.0102], ["O", 0.2888, 0.7943, 0.183], ["O", 0.2363, 0.155, 0.9981], ["O", 0.3411, 0.2026, 0.6926], ["Si", 0.8448, 0.6548, 0.0451], ["Ta", 0.0199, 0.0147, 0.8172], ["O", 0.5585, 0.0786, 0.5587], ["Ta", 0.4103, 0.0813, 0.5724], ["O", 0.6491, 0.9114, 0.4297], ["O", 0.171, 0.268, 0.1916], ["Ta", 0.188, 0.2099, 0.7628], ["O", 0.6494, 0.6451, 0.5436], ["O", 0.911, 0.4408, 0.4143], ["O", 0.1352, 0.3385, 0.4157], ["O", 0.8662, 0.3171, 0.6544], ["O", 0.5638, 0.7342, 0.3357], ["O", 0.9047, 0.9766, 0.1169], ["Ta", 0.3903, 0.6591, 0.86], ["O", 0.4023, 0.716, 0.0119], ["Ta", 0.5985, 0.8888, 0.2773], ["Ta", 0.0107, 0.3437, 0.5092], ["O", 0.7305, 0.8788, 0.196], ["O", 0.4133, 0.0006, 0.7225], ["O", 0.3574, 0.9471, 0.5013], ["O", 0.2393, 0.3468, 0.8174], ["Ta", 0.2531, 0.2505, 0.329], ["Ta", 0.9146, 0.5757, 0.3155], ["O", 0.2064, 0.7696, 0.6259], ["O", 0.9485, 0.2037, 0.4737], ["O", 0.5473, 0.6072, 0.8712], ["Ta", 0.2936, 0.7941, 0.4942], ["O", 0.9721, 0.6121, 0.0164], ["O", 0.8216, 0.627, 0.1832], ["O", 0.5814, 0.1296, 0.8846], ["O", 0.4881, 0.8708, 0.153], ["O", 0.411, 0.7806, 0.7593], ["Si", 0.9365, 0.0757, 0.5267], ["O", 0.3673, 0.5208, 0.7754], ["Si", 0.6458, 0.0046, 0.8732], ["Ta", 0.6151, 0.2644, 0.9653], ["O", 0.0138, 0.9947, 0.4431], ["O", 0.7065, 0.4635, 0.7896], ["O", 0.9424, 0.4696, 0.8158], ["Ta", 0.8334, 0.362, 0.7974], ["O", 0.2072, 0.0401, 0.8167], ["O", 0.0639, 0.8202, 0.1633], ["Si", 0.5144, 0.1827, 0.2406], ["O", 0.7113, 0.989, 0.9973], ["O", 0.2305, 0.6945, 0.8476], ["O", 0.0538, 0.1957, 0.8613], ["O", 0.1645, 0.5982, 0.1426], ["O", 0.0388, 0.6601, 0.3351], ["Si", 0.5444, 0.6551, 0.4525], ["Ta", 0.6946, 0.949, 0.5864], ["Ta", 0.46, 0.3741, 0.4304], ["O", 0.0475, 0.6535, 0.7314], ["O", 0.2001, 0.1076, 0.393], ["O", 0.5551, 0.0518, 0.2719], ["O", 0.5182, 0.5224, 0.4189], ["O", 0.7072, 0.0025, 0.7479], ["O", 0.375, 0.2175, 0.4671], ["O", 0.7651, 0.2578, 0.9088], ["O", 0.2577, 0.677, 0.3899], ["O", 0.4531, 0.3786, 0.6005], ["O", 0.039, 0.4689, 0.6108], ["Si", 0.3795, 0.8297, 0.0891], ["Si", 0.9719, 0.5511, 0.6993], ["Si", 0.7781, 0.681, 0.5526], ["O", 0.3804, 0.1958, 0.2334], ["O", 0.8272, 0.6664, 0.4225], ["O", 0.5743, 0.8583, 0.646], ["O", 0.8321, 0.7907, 0.0158], ["O", 0.9975, 0.4791, 0.2045], ["O", 0.5749, 0.2199, 0.117], ["O", 0.9736, 0.2226, 0.0821], ["Si", 0.4924, 0.8867, 0.7503], ["Si", 0.6561, 0.5291, 0.9074], ["O", 0.113, 0.2456, 0.6296], ["O", 0.1853, 0.8767, 0.3774], ["Si", 0.0606, 0.5274, 0.0915], ["O", 0.5573, 0.903, 0.873], ["Ta", 0.1028, 0.2614, 0.0378], ["O", 0.0765, 0.8617, 0.7898], ["O", 0.7877, 0.8107, 0.5969], ["O", 0.3243, 0.9329, 0.0015], ["O", 0.7566, 0.596, 0.9619], ["O", 0.5524, 0.2776, 0.3371]]}, "run_times": ["r²SCAN and HSE06 on the channel's crystal in our DFT code (8 atoms): 8 s on 16 vCPUs (Intel Xeon).", "melt, quench and vibrations of the glass with PET-MAD, 6 runs (104 atoms): 1,718 to 2,191 s each on 4 vCPUs (AMD EPYC).", "r²SCAN relaxation of the glass in our DFT code, 6 runs (104 atoms): 182 to 539 s each on 16 vCPUs (AMD EPYC, Intel Xeon).", "levels of the glass in our DFT code, once with HSE06 and twice with dielectric-dependent PBE0, 6 runs (104 atoms): 229 to 577 s each on 16 vCPUs (AMD EPYC, Intel Xeon).", "melt and quench of the insulator on the channel with PET-MAD, 10 runs (284 atoms): 776 to 1,643 s each on 16 vCPUs (AMD EPYC).", "r²SCAN relaxation of the stack in our DFT code, 10 runs (380 atoms): 164 to 353 s each on 16 vCPUs (AMD EPYC, Intel Xeon)."]}